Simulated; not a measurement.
{"formula": "V2CoGe", "space_group": "P2_1/m", "property": "altermagnetism and spin splitting", "method": {"name": "r²SCAN", "program": "dft", "known_error": "Its classing of a given order agreed with a second analysis for all 137 antiferromagnets in our tests, so it is as sure as the calculated order and structure."}, "notes": ["The remaining notes are on the crystal's structure and ground state.", "r²SCAN puts the magnetic metals Cr, Fe and Co too low in energy beside many of their compounds, so one that has been made can seem unstable, most of all where that element is among its competing phases.", "r²SCAN can give a metal moments that are too large, or that the real one lacks, and can choose the wrong order."], "values": {"is_altermagnet": false, "largest_spin_moment_within_a_sphere_μB": 1.43}, "structure": {"cell": {"a": 5.217, "b": 4.199, "c": 5.139, "beta": 115.42}, "sites": [["V", "2e", 0.1293, 0.25, 0.358], ["V", "2e", 0.6332, 0.25, 0.3451], ["Co", "2e", 0.164, 0.25, 0.8384], ["Ge", "2e", 0.6784, 0.25, 0.8551]], "relaxed_in": "r²SCAN", "starting_structure": "a calculated one from the Alexandria database"}, "ground_state": {"method": "r²SCAN", "program": "dft", "energy_above_hull_meV_per_atom": 58, "magnetic_order": "antiferromagnetic"}, "notes_on_the_results": {"notes": ["In the calculated order, spins are parallel out to 2.84 Å, and opposed in all of the V2–V2 pairs at 3.28 Å and in all of the Co–Co pairs at 3.54 Å. An element's sites are numbered as they come in the structure. The real crystal's pattern can be another.", "It isn't an altermagnet, since a translation takes one spin's atoms to the other's, which makes the two spins' bands the same at every k-point. None of the orders that were searched is one."]}}